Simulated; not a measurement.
{"material": "amorphous SiO₂/largely crystalline HfO₂ with an oxide layer of 75% Nb and 25% Ge", "family": "dipole layers between amorphous silica and largely crystalline hafnia", "design": {"dopant": "Ge", "codopant": "Nb", "share": 75}, "added_cations_1e14_per_cm2": {"Ge": 1.81, "Nb": 5.44}, "method": "Learned potentials made this structure. NEP89 quenched the two films, and PET-MAD relaxed them, and then, with every mass set to 25 u, melted the middle of the stack at 5000 K, held it at 3200 K for 4.5 ps, cooled it to 1400 K in 9 ps and then to 100 K, and relaxed it. r²SCAN at 500 eV (PAW, Γ point, dipole correction) then relaxed it for up to 12 steps, towards 0.12 eV/Å. Atoms tagged 0 stayed where the potentials put them, and those tagged 2 moved as one body. The undoped stacks' and crystalline oxides' values were calculated beforehand in the DFT code, with the same PAW files. A threshold shift is the vacuum step of a blank, which is the same stack with a layer of HfO₂, less this stack's.", "check_against_measurements": "This method missed its check: for six elements, differences between mean shifts were 0.32 V off, where 0.25 was allowed and predicting no change gives 0.44. That supports a large change's direction, and not its size. The other quantities are unchecked. No measured shift was compared for Ge. No measured shift was compared for Nb.", "limits": "There is no silicon channel, gate metal or fixed charge, and the layer was put at the interface by hand. The potentials have no explicit long-range electrostatics. PET-MAD's energies favour large dipoles more than r²SCAN's do, so it probably exaggerates differences between layers. The slab's free faces can set its gap. The melt's height is fixed by an assumed volume for each oxide, which the added thickness mostly repeats.", "note": "This is one small glass. Its step scatters from glass to glass by 0.6 to 1.2 V, depending on the layer, so only the mean of many is a prediction. A state's shares are as the DFT code divides it among the atoms, and another division would give other shares.", "zero_of_the_shifts": "The blank only adds HfO₂ to HfO₂, which should shift nothing, yet its vacuum step lies 0.26 ± 0.05 V from that of the stack with no layer, for an unknown cause. So the zero of these shifts is unsure by about that much, and those from the blank were mostly more negative than the measured ones. This layer's mean shift is negative from the blank and positive from the stack with no layer, so the calculation doesn't show which way it moves a threshold.", "threshold_shift_of_all_cells_V": {"mean": -0.16, "standard_error": 0.061, "cells": 126, "mean_from_the_stack_with_no_layer": 0.1}, "r2SCAN": {"vacuum_step_hafnia_less_silica_eV": -1.149, "slab_gap_eV": 3.082, "highest_filled_state_shares": {"O": 0.93, "Si": 0.0, "Hf": 0.07, "Nb": 0.0, "Ge": 0.0}, "lowest_empty_state_shares": {"O": 0.31, "Si": 0.02, "Hf": 0.01, "Nb": 0.65, "Ge": 0.0}, "threshold_shift_V": -0.266, "largest_force_left_eV_per_angstrom": 0.102, "dopants": {"Ge": {"effective_coordination_number": 3.97, "oxygen_bond_angstrom": 1.744, "share_of_its_oxygens_on_Si": 0.5, "share_of_its_oxygens_on_Hf": 0.25}, "Nb": {"effective_coordination_number": 4.9, "oxygen_bond_angstrom": 1.926, "share_of_its_oxygens_on_Si": 0.27, "share_of_its_oxygens_on_Hf": 0.54}}, "Si_O_Si_bridges": 42, "oxygens_on_one_Si": 12, "O_O_bonds": 0}, "structure_from_the_learned_potentials": {"cell_angstrom": [10.5, 10.5, 30.0], "elements": "O O O O O Si Si O Si Si Si O Si Si O O O Si O Si Si O O Si Si Si O O O O O Si O O O O O O O O Si O O O Si O O O O O O O O Si O O O Si Si O Si Si Si O Si O Si O O O O O Hf O O O Hf O Hf O O O O O O O Hf O O O Hf Hf O O O O Hf O O O O O O Hf Hf O Hf O Hf O O Hf O O Hf Hf O O Hf O Hf O Hf O Hf O Hf O O Hf O Hf O O Hf O O O O O O O Hf Hf O Nb Ge O O O O Nb Nb O O Nb O Ge O O Nb O O O Nb O O O O O O", "tags": "101011000000111100101101001100010011001110100001010111001011010010110110211222221212112212212221212111111112222111222112211211122212121221211211111111111111111111111111111", "positions_angstrom": [[9.553, 7.143, 10.381], [6.463, 9.793, 5.482], [8.309, 5.901, 12.434], [7.145, 3.904, 5.863], [10.33, 9.697, 14.504], [9.31, 0.733, 9.217], [5.062, 9.721, 6.32], [4.737, 3.018, 6.406], [2.286, 0.317, 6.399], [1.471, 7.931, 7.668], [6.609, 5.971, 8.755], [3.157, 4.156, 8.136], [2.062, 5.532, 12.008], [9.532, 5.828, 11.338], [1.209, 8.155, 9.27], [9.857, 9.831, 17.439], [5.326, 6.929, 8.38], [5.747, 4.28, 6.597], [4.829, 8.959, 12.362], [3.699, 2.698, 7.595], [0.01, 8.464, 10.315], [5.064, 2.351, 11.43], [3.79, 0.089, 5.763], [6.714, 6.613, 15.623], [8.681, 3.822, 6.43], [6.807, 9.943, 8.749], [9.749, 9.844, 9.927], [5.485, 6.309, 12.612], [4.597, 8.189, 6.21], [6.177, 4.528, 8.148], [0.676, 4.201, 8.774], [3.886, 1.933, 10.362], [8.748, 3.639, 8.05], [8.982, 10.395, 5.542], [2.441, 9.49, 13.329], [6.777, 6.09, 10.352], [1.889, 9.407, 7.111], [8.011, 6.479, 8.034], [9.828, 2.088, 9.942], [7.68, 0.758, 9.176], [2.175, 4.212, 9.411], [4.516, 2.015, 8.814], [7.9, 1.855, 16.073], [9.978, 0.842, 7.759], [9.97, 1.032, 6.143], [5.452, 10.163, 7.859], [8.366, 7.775, 5.72], [2.565, 2.895, 10.283], [2.732, 6.909, 7.416], [0.516, 8.648, 11.821], [0.962, 0.732, 5.535], [6.693, 0.643, 18.401], [3.234, 0.568, 11.07], [2.849, 0.464, 12.684], [9.45, 2.54, 5.783], [2.49, 1.681, 7.273], [7.277, 8.187, 12.116], [7.912, 9.303, 6.061], [6.287, 9.41, 11.739], [6.26, 9.329, 10.125], [9.066, 6.73, 6.774], [6.914, 6.597, 11.892], [4.341, 6.862, 7.071], [4.889, 5.607, 6.166], [5.55, 1.606, 12.827], [9.337, 5.275, 6.093], [9.757, 3.582, 9.298], [6.564, 0.381, 12.352], [0.046, 7.358, 7.104], [2.39, 5.47, 10.413], [9.218, 4.52, 10.477], [7.828, 9.237, 7.694], [9.631, 9.424, 22.978], [1.24, 7.375, 19.802], [4.274, 2.357, 20.781], [0.244, 0.674, 22.699], [6.963, 7.673, 24.069], [5.811, 2.424, 24.508], [4.372, 2.422, 22.989], [3.003, 9.415, 24.451], [9.506, 9.481, 20.765], [0.559, 5.924, 24.514], [7.834, 9.462, 16.073], [5.812, 5.927, 24.508], [6.606, 3.851, 17.674], [9.453, 2.409, 20.921], [6.964, 4.174, 24.074], [3.002, 5.918, 24.462], [3.609, 6.982, 18.064], [0.245, 4.172, 22.702], [9.628, 2.424, 22.981], [3.42, 7.783, 20.135], [2.966, 0.672, 22.503], [5.492, 4.172, 22.693], [3.003, 2.414, 24.467], [0.982, 0.41, 19.697], [9.63, 5.924, 22.977], [0.976, 8.056, 17.03], [0.56, 2.421, 24.518], [6.904, 2.493, 20.249], [10.338, 5.683, 16.891], [2.785, 6.792, 12.724], [5.844, 7.667, 14.746], [9.618, 8.497, 15.897], [10.443, 5.909, 19.054], [0.285, 7.215, 14.453], [0.252, 9.109, 19.177], [5.493, 7.67, 22.683], [4.374, 5.92, 22.988], [2.969, 7.66, 22.503], [8.25, 2.427, 24.446], [7.626, 7.739, 20.374], [5.015, 2.263, 16.598], [3.898, 5.875, 20.809], [1.712, 7.669, 24.088], [1.71, 4.169, 24.094], [8.219, 4.174, 22.49], [1.478, 2.122, 17.541], [5.453, 5.909, 18.631], [8.219, 0.678, 22.489], [6.96, 0.674, 24.072], [9.441, 5.802, 20.849], [2.89, 0.685, 20.32], [8.25, 9.424, 24.439], [3.026, 4.053, 20.39], [6.948, 5.65, 19.999], [8.006, 0.71, 20.391], [2.967, 4.161, 22.51], [0.56, 9.421, 24.516], [4.376, 9.42, 22.98], [2.635, 9.269, 18.79], [1.712, 0.67, 24.09], [9.095, 7.611, 18.912], [0.247, 7.674, 22.694], [8.173, 4.102, 20.403], [5.812, 9.424, 24.502], [8.251, 5.928, 24.441], [3.959, 9.532, 20.934], [8.221, 7.672, 22.487], [1.406, 4.532, 19.306], [4.327, 4.15, 18.817], [5.49, 0.674, 22.687], [0.314, 2.46, 19.25], [5.476, 2.428, 18.754], [0.437, 5.656, 12.127], [9.825, 5.325, 15.2], [0.836, 8.671, 13.508], [6.133, 5.11, 15.244], [9.435, 4.052, 18.872], [4.204, 0.924, 13.464], [0.48, 4.003, 14.452], [6.583, 3.322, 15.777], [8.124, 0.436, 17.201], [8.33, 6.846, 15.325], [6.45, 6.768, 17.187], [2.772, 8.372, 16.996], [2.93, 10.282, 16.309], [1.834, 3.083, 13.845], [9.141, 1.23, 18.749], [1.773, 2.449, 20.645], [4.34, 7.606, 13.558], [6.97, 9.553, 20.538], [6.176, 2.556, 13.973], [2.598, 4.197, 12.749], [3.052, 1.583, 16.724], [5.507, 7.62, 19.696], [2.818, 2.718, 15.214], [1.648, 1.538, 13.022], [3.788, 1.262, 18.562], [3.327, 7.763, 15.268], [8.448, 4.188, 15.4]]}, "structure_after_r2SCAN": {"cell_angstrom": [10.5, 10.5, 30.0], "elements": "O O O O O Si Si O Si Si Si O Si Si O O O Si O Si Si O O Si Si Si O O O O O Si O O O O O O O O Si O O O Si O O O O O O O O Si O O O Si Si O Si Si Si O Si O Si O O O O O Hf O O O Hf O Hf O O O O O O O Hf O O O Hf Hf O O O O Hf O O O O O O Hf Hf O Hf O Hf O O Hf O O Hf Hf O O Hf O Hf O Hf O Hf O Hf O O Hf O Hf O O Hf O O O O O O O Hf Hf O Nb Ge O O O O Nb Nb O O Nb O Ge O O Nb O O O Nb O O O O O O", "tags": "101011000000111100101101001100010011001110100001010111001011010010110110211222221212112212212221212111111112222111222112211211122212121221211211111111111111111111111111111", "positions_angstrom": [[9.67, 7.157, 10.416], [6.463, 9.793, 5.482], [8.386, 5.922, 12.407], [7.145, 3.904, 5.863], [10.445, 9.69, 14.622], [9.303, 0.736, 9.216], [5.062, 9.721, 6.32], [4.737, 3.018, 6.406], [2.286, 0.317, 6.399], [1.471, 7.931, 7.668], [6.609, 5.971, 8.755], [3.157, 4.156, 8.136], [2.156, 5.632, 11.952], [9.622, 5.835, 11.348], [1.244, 8.199, 9.263], [10.492, 10.178, 17.229], [5.326, 6.929, 8.38], [5.747, 4.28, 6.597], [4.932, 9.029, 12.324], [3.699, 2.698, 7.595], [0.071, 8.514, 10.332], [5.158, 2.414, 11.367], [3.79, 0.089, 5.763], [7.065, 6.77, 15.394], [8.681, 3.822, 6.43], [6.807, 9.943, 8.749], [9.741, 9.845, 9.916], [5.586, 6.304, 12.563], [4.597, 8.189, 6.21], [6.177, 4.528, 8.148], [0.676, 4.201, 8.774], [3.93, 1.992, 10.368], [8.748, 3.639, 8.05], [8.982, 10.395, 5.542], [2.542, 9.635, 13.333], [6.835, 6.082, 10.332], [1.889, 9.407, 7.111], [8.011, 6.479, 8.034], [9.826, 2.09, 9.939], [7.674, 0.765, 9.167], [2.174, 4.232, 9.403], [4.516, 2.015, 8.814], [8.419, 1.91, 15.661], [9.978, 0.842, 7.759], [9.97, 1.032, 6.143], [5.452, 10.163, 7.859], [8.366, 7.775, 5.72], [2.6, 2.948, 10.3], [2.732, 6.909, 7.416], [0.597, 8.769, 11.819], [0.962, 0.732, 5.535], [7.358, 1.018, 18.243], [3.298, 0.648, 11.102], [3.02, 0.58, 12.732], [9.45, 2.54, 5.783], [2.49, 1.681, 7.273], [7.378, 8.204, 12.053], [7.912, 9.303, 6.061], [6.392, 9.435, 11.698], [6.285, 9.284, 10.095], [9.066, 6.73, 6.774], [7.012, 6.614, 11.851], [4.341, 6.862, 7.071], [4.889, 5.607, 6.166], [5.75, 1.676, 12.725], [9.337, 5.275, 6.093], [9.763, 3.582, 9.298], [6.718, 0.421, 12.226], [0.046, 7.358, 7.104], [2.352, 5.542, 10.339], [9.284, 4.533, 10.489], [7.828, 9.237, 7.694], [10.278, 9.841, 22.724], [1.844, 7.757, 19.702], [4.886, 2.75, 20.54], [0.891, 1.091, 22.445], [7.61, 8.09, 23.815], [6.458, 2.841, 24.254], [5.019, 2.839, 22.735], [3.65, 9.832, 24.197], [10.099, 9.812, 20.512], [1.206, 6.341, 24.26], [8.245, 9.499, 16.37], [6.459, 6.344, 24.254], [7.329, 3.915, 17.334], [10.09, 2.812, 20.665], [7.61, 4.591, 23.82], [3.649, 6.336, 24.208], [4.201, 7.394, 17.937], [0.892, 4.589, 22.448], [10.276, 2.841, 22.727], [3.972, 8.209, 19.97], [3.613, 1.089, 22.249], [6.139, 4.589, 22.439], [3.65, 2.831, 24.213], [1.555, 0.822, 19.542], [10.277, 6.341, 22.723], [1.489, 8.207, 17.069], [1.207, 2.838, 24.264], [7.537, 2.92, 20.027], [10.511, 6.173, 16.696], [2.904, 6.913, 12.583], [6.068, 7.774, 14.595], [9.957, 8.438, 16.164], [11.102, 6.321, 18.811], [0.689, 7.294, 14.375], [0.903, 9.516, 18.966], [6.14, 8.087, 22.429], [5.021, 6.337, 22.734], [3.616, 8.077, 22.249], [8.897, 2.845, 24.192], [8.258, 8.201, 20.134], [5.574, 2.45, 16.403], [4.564, 6.276, 20.531], [2.358, 8.086, 23.834], [2.357, 4.586, 23.84], [8.866, 4.591, 22.235], [2.119, 2.4, 17.313], [6.006, 6.338, 18.56], [8.866, 1.095, 22.235], [7.607, 1.092, 23.818], [10.099, 6.228, 20.58], [3.48, 1.095, 20.11], [8.898, 9.842, 24.185], [3.663, 4.452, 20.12], [7.609, 6.052, 19.757], [8.638, 1.146, 20.131], [3.614, 4.579, 22.256], [1.208, 9.839, 24.262], [5.023, 9.837, 22.726], [3.127, 9.638, 18.622], [2.359, 1.087, 23.836], [9.693, 8.018, 18.555], [0.894, 8.092, 22.44], [8.823, 4.508, 20.159], [6.459, 9.841, 24.248], [8.898, 6.345, 24.187], [4.572, 9.956, 20.69], [8.868, 8.089, 22.233], [2.094, 4.968, 18.97], [5.023, 4.505, 18.59], [6.137, 1.091, 22.433], [0.933, 2.844, 18.97], [6.115, 2.734, 18.52], [0.512, 5.648, 12.196], [10.234, 5.586, 14.976], [0.947, 8.841, 13.508], [6.545, 5.25, 15.037], [10.103, 4.454, 18.644], [4.438, 0.983, 13.432], [1.02, 4.239, 14.648], [7.14, 3.479, 15.477], [8.743, 0.691, 16.984], [8.65, 7.042, 15.053], [6.92, 6.946, 16.974], [3.266, 8.644, 16.838], [3.52, 10.469, 16.122], [2.246, 3.273, 13.882], [9.764, 1.636, 18.472], [2.39, 2.888, 20.368], [4.498, 7.627, 13.465], [7.598, 9.99, 20.36], [6.491, 2.654, 13.756], [2.815, 4.331, 12.634], [3.69, 1.804, 16.515], [6.149, 8.071, 19.531], [3.479, 3.018, 15.048], [1.899, 1.705, 13.17], [4.406, 1.561, 18.36], [3.561, 7.8, 15.166], [8.894, 4.347, 14.974]]}, "run_times": ["melt and quench of 2 cells with the learned potential PET-MAD, 64 runs (171 atoms): 3,231 to 6,951 s each on 4 vCPUs (AMD EPYC).", "r²SCAN relaxation, 127 runs (171 atoms): 97 to 907 s each on 16 vCPUs (AMD EPYC, Intel Xeon).", "HSE06 single point, 4 runs (171 atoms): 388 to 1,281 s each on 16 vCPUs (AMD EPYC, Intel Xeon)."]}